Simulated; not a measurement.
{"material": "amorphous SiO₂/largely crystalline HfO₂ with an oxide layer of 75% Ta and 25% Mo", "family": "dipole layers between amorphous silica and largely crystalline hafnia", "design": {"dopant": "Mo", "codopant": "Ta", "share": 75}, "added_cations_1e14_per_cm2": {"Mo": 1.81, "Ta": 5.44}, "method": "Learned potentials made this structure. NEP89 quenched the two films, and PET-MAD relaxed them, and then, with every mass set to 25 u, melted the middle of the stack at 5000 K, held it at 3200 K for 4.5 ps, cooled it to 1400 K in 9 ps and then to 100 K, and relaxed it. r²SCAN at 500 eV (PAW, Γ point, dipole correction) then relaxed it for up to 12 steps, towards 0.12 eV/Å. Atoms tagged 0 stayed where the potentials put them, and those tagged 2 moved as one body. The undoped stacks' and crystalline oxides' values were calculated beforehand in the DFT code, with the same PAW files. A threshold shift is the vacuum step of a blank, which is the same stack with a layer of HfO₂, less this stack's.", "check_against_measurements": "This method missed its check: for six elements, differences between mean shifts were 0.32 V off, where 0.25 was allowed and predicting no change gives 0.44. That supports a large change's direction, and not its size. The other quantities are unchecked. No measured shift was compared for Mo.", "limits": "There is no silicon channel, gate metal or fixed charge, and the layer was put at the interface by hand. The potentials have no explicit long-range electrostatics. PET-MAD's energies favour large dipoles more than r²SCAN's do, so it probably exaggerates differences between layers. The slab's free faces can set its gap. The melt's height is fixed by an assumed volume for each oxide, which the added thickness mostly repeats.", "note": "This is one small glass. Its step scatters from glass to glass by 0.6 to 1.2 V, depending on the layer, so only the mean of many is a prediction. A state's shares are as the DFT code divides it among the atoms, and another division would give other shares.", "zero_of_the_shifts": "The blank only adds HfO₂ to HfO₂, which should shift nothing, yet its vacuum step lies 0.26 ± 0.05 V from that of the stack with no layer, for an unknown cause. So the zero of these shifts is unsure by about that much, and those from the blank were mostly more negative than the measured ones.", "threshold_shift_of_all_cells_V": {"mean": -0.332, "standard_error": 0.071, "cells": 123, "mean_from_the_stack_with_no_layer": -0.061}, "r2SCAN": {"vacuum_step_hafnia_less_silica_eV": -1.265, "slab_gap_eV": 3.278, "highest_filled_state_shares": {"O": 0.95, "Si": 0.0, "Hf": 0.05, "Ta": 0.01, "Mo": 0.0}, "lowest_empty_state_shares": {"O": 0.39, "Si": 0.0, "Hf": 0.02, "Ta": 0.1, "Mo": 0.48}, "threshold_shift_V": -0.255, "largest_force_left_eV_per_angstrom": 0.098, "dopants": {"Mo": {"effective_coordination_number": 3.83, "oxygen_bond_angstrom": 1.779, "share_of_its_oxygens_on_Si": 0.0, "share_of_its_oxygens_on_Hf": 0.22}, "Ta": {"effective_coordination_number": 4.83, "oxygen_bond_angstrom": 1.927, "share_of_its_oxygens_on_Si": 0.17, "share_of_its_oxygens_on_Hf": 0.42}}, "Si_O_Si_bridges": 46, "oxygens_on_one_Si": 4, "O_O_bonds": 0}, "structure_from_the_learned_potentials": {"cell_angstrom": [10.5, 10.5, 30.0], "elements": "O Si O Si O O O Si O O Si Si O O Si Si O Si O Si O O O O O O Si O O Si Si O Si O O O O O O O O O Si O Si Si Si Si O O O O O O O O Si Si O O O O Si Si O O Si O O O O Si O O Hf O Hf O O O O O O O Hf Hf O Hf O O O O O O O O O O O Hf O Hf O O O Hf Hf O Hf O Hf O O O O Hf O O O O O Hf Hf Hf O Hf O Hf O O O O O Hf Hf O Hf Hf Hf O Hf O Hf O O Ta O O Mo O O O Ta O O O O Ta O O O O O O Ta Ta Mo O O O Ta O O", "tags": "10011010111001110001011000111001110010000001100101111000100010110011111012112111111111122212211122222221211122212221212122211111222121122221112211111111111111111111111111111", "positions_angstrom": [[5.888, 1.152, 12.449], [8.084, 5.656, 6.542], [2.458, 1.23, 7.738], [0.785, 1.732, 12.004], [4.003, 5.998, 9.824], [4.621, 7.228, 5.447], [2.598, 3.04, 9.743], [8.967, 0.831, 7.127], [3.917, 6.986, 12.186], [5.582, 8.056, 10.275], [3.097, 3.36, 11.248], [7.81, 8.662, 6.744], [7.625, 8.585, 8.377], [8.24, 6.745, 10.464], [3.026, 6.233, 11.104], [6.538, 9.114, 9.502], [8.011, 5.58, 8.171], [2.859, 3.557, 5.709], [8.404, 7.239, 6.215], [8.006, 6.655, 12.065], [5.014, 1.647, 7.185], [8.757, 8.011, 12.624], [10.07, 2.844, 12.09], [6.356, 9.006, 6.112], [0.539, 3.223, 7.907], [4.599, 8.04, 7.911], [6.021, 2.351, 11.354], [9.282, 4.398, 10.158], [6.462, 6.926, 12.457], [5.016, 5.669, 5.861], [3.93, 6.607, 8.337], [7.355, 9.719, 10.812], [1.23, 7.395, 9.149], [2.552, 4.818, 11.667], [9.648, 1.973, 6.178], [4.716, 5.544, 7.439], [0.757, 0.907, 10.578], [10.43, 6.488, 8.895], [6.643, 5.344, 5.777], [5.637, 10.237, 8.7], [2.336, 6.854, 8.095], [2.965, 3.714, 7.321], [6.07, 1.26, 8.332], [7.428, 3.104, 11.658], [5.239, 7.839, 11.862], [10.417, 3.417, 6.388], [4.815, 8.59, 6.381], [8.66, 9.435, 11.748], [9.85, 0.458, 8.421], [9.822, 9.345, 10.681], [8.901, 10.473, 12.955], [2.276, 2.331, 12.148], [1.755, 7.123, 10.663], [3.967, 4.629, 5.114], [7.546, 1.38, 7.685], [0.984, 8.976, 8.986], [5.569, 10.363, 13.394], [3.644, 0.997, 6.596], [3.87, 9.921, 6.166], [9.304, 4.615, 6.157], [4.69, 3.275, 11.48], [1.226, 3.705, 5.406], [9.034, 5.813, 9.394], [8.866, 3.849, 11.632], [8.76, 9.914, 6.339], [3.258, 1.998, 5.35], [0.145, 10.22, 9.62], [4.829, 9.285, 12.448], [6.052, 2.016, 9.758], [8.627, 5.226, 12.554], [0.803, 0.85, 13.363], [2.073, 2.758, 8.273], [8.24, 5.336, 20.753], [3.218, 9.121, 23.064], [8.152, 4.242, 19.014], [8.493, 7.743, 21.243], [1.466, 8.007, 23.349], [3.185, 5.161, 15.99], [10.138, 4.644, 19.419], [6.736, 8.24, 19.367], [3.307, 7.715, 19.024], [4.869, 5.264, 20.933], [10.422, 9.45, 15.083], [5.019, 2.563, 21.19], [3.377, 1.217, 20.773], [3.138, 6.423, 20.736], [2.642, 9.516, 14.593], [10.217, 0.094, 24.452], [8.466, 4.192, 24.878], [4.964, 4.191, 24.886], [1.58, 5.069, 20.885], [8.468, 1.386, 24.827], [1.469, 9.446, 24.876], [4.857, 7.81, 21.183], [8.346, 7.788, 15.497], [1.481, 7.618, 21.158], [10.216, 9.121, 23.063], [8.465, 9.443, 24.878], [4.966, 6.634, 24.828], [3.218, 5.341, 24.454], [10.214, 1.344, 22.868], [3.218, 0.09, 24.455], [1.463, 6.635, 24.821], [8.524, 2.55, 21.16], [1.462, 1.387, 24.825], [10.076, 1.136, 20.853], [10.215, 6.276, 20.74], [1.426, 2.211, 21.182], [6.717, 0.092, 24.454], [3.219, 3.872, 23.063], [8.465, 2.756, 23.352], [5.217, 0.13, 20.651], [6.712, 3.872, 23.065], [3.218, 1.344, 22.872], [4.967, 9.442, 24.882], [1.363, 3.58, 19.493], [6.711, 6.595, 22.872], [8.509, 5.84, 17.647], [6.714, 9.123, 23.062], [0.168, 9.869, 20.273], [10.216, 6.594, 22.868], [8.465, 8.007, 23.352], [6.715, 5.34, 24.456], [1.293, 8.925, 18.794], [2.834, 10.074, 19.804], [8.689, 9.069, 19.671], [1.595, 3.43, 14.884], [4.812, 9.107, 19.457], [1.469, 4.193, 24.878], [3.218, 6.595, 22.871], [4.97, 1.385, 24.83], [1.306, 3.833, 17.467], [8.468, 6.632, 24.822], [4.907, 3.885, 19.402], [6.599, 6.545, 20.674], [10.218, 3.87, 23.063], [4.966, 8.004, 23.353], [1.468, 2.756, 23.351], [10.217, 5.341, 24.451], [4.904, 10.139, 17.737], [6.867, 1.378, 20.692], [2.092, 9.857, 17.09], [4.966, 2.754, 23.355], [6.715, 1.346, 22.87], [6.873, 5.353, 15.462], [0.218, 3.457, 16.07], [8.205, 0.342, 15.976], [7.836, 0.538, 18.834], [3.524, 3.229, 15.791], [1.4, 7.165, 17.361], [6.814, 9.478, 13.922], [0.09, 1.518, 16.111], [9.157, 1.05, 17.572], [6.671, 2.826, 19.243], [4.566, 3.302, 17.228], [9.711, 4.956, 15.294], [8.331, 10.453, 21.14], [1.325, 0.195, 15.036], [3.212, 2.603, 19.365], [2.853, 1.418, 15.854], [3.26, 5.228, 18.836], [10.456, 1.9, 19.016], [6.38, 5.338, 18.957], [4.563, 3.19, 14.488], [3.066, 6.503, 17.281], [3.868, 9.807, 16.204], [8.344, 6.018, 15.919], [9.976, 9.848, 17.918], [4.909, 0.182, 14.828], [8.9, 3.037, 17.306], [8.545, 9.567, 14.679], [4.09, 7.904, 16.419], [10.112, 7.599, 19.248]]}, "structure_after_r2SCAN": {"cell_angstrom": [10.5, 10.5, 30.0], "elements": "O Si O Si O O O Si O O Si Si O O Si Si O Si O Si O O O O O O Si O O Si Si O Si O O O O O O O O O Si O Si Si Si Si O O O O O O O O Si Si O O O O Si Si O O Si O O O O Si O O Hf O Hf O O O O O O O Hf Hf O Hf O O O O O O O O O O O Hf O Hf O O O Hf Hf O Hf O Hf O O O O Hf O O O O O Hf Hf Hf O Hf O Hf O O O O O Hf Hf O Hf Hf Hf O Hf O Hf O O Ta O O Mo O O O Ta O O O O Ta O O O O O O Ta Ta Mo O O O Ta O O", "tags": "10011010111001110001011000111001110010000001100101111000100010110011111012112111111111122212211122222221211122212221212122211111222121122221112211111111111111111111111111111", "positions_angstrom": [[5.839, 1.184, 12.398], [8.084, 5.656, 6.542], [2.458, 1.23, 7.738], [0.736, 1.755, 12.008], [3.995, 5.999, 9.825], [4.621, 7.228, 5.447], [2.567, 3.033, 9.748], [8.967, 0.831, 7.127], [3.899, 6.989, 12.19], [5.57, 8.06, 10.267], [3.06, 3.366, 11.252], [7.81, 8.662, 6.744], [7.625, 8.585, 8.377], [8.225, 6.772, 10.44], [3.015, 6.235, 11.106], [6.53, 9.111, 9.494], [8.011, 5.58, 8.171], [2.859, 3.557, 5.709], [8.404, 7.239, 6.215], [7.974, 6.681, 12.034], [5.014, 1.647, 7.185], [8.721, 8.031, 12.606], [10.03, 2.876, 12.067], [6.356, 9.006, 6.112], [0.539, 3.223, 7.907], [4.599, 8.04, 7.911], [5.988, 2.387, 11.323], [9.265, 4.415, 10.146], [6.435, 6.951, 12.437], [5.016, 5.669, 5.861], [3.93, 6.607, 8.337], [7.33, 9.742, 10.792], [1.23, 7.397, 9.148], [2.518, 4.824, 11.662], [9.648, 1.973, 6.178], [4.716, 5.544, 7.439], [0.719, 0.898, 10.6], [10.43, 6.488, 8.895], [6.643, 5.344, 5.777], [5.637, 10.237, 8.7], [2.336, 6.854, 8.095], [2.965, 3.714, 7.321], [6.07, 1.26, 8.332], [7.392, 3.136, 11.637], [5.205, 7.863, 11.853], [10.417, 3.417, 6.388], [4.815, 8.59, 6.381], [8.631, 9.447, 11.722], [9.85, 0.458, 8.421], [9.794, 9.33, 10.66], [8.851, 10.504, 12.916], [2.238, 2.333, 12.149], [1.752, 7.132, 10.659], [3.967, 4.629, 5.114], [7.546, 1.38, 7.685], [0.984, 8.976, 8.986], [5.494, 10.404, 13.336], [3.644, 0.997, 6.596], [3.87, 9.921, 6.166], [9.304, 4.615, 6.157], [4.654, 3.301, 11.451], [1.226, 3.705, 5.406], [9.029, 5.831, 9.389], [8.829, 3.877, 11.613], [8.76, 9.914, 6.339], [3.258, 1.998, 5.35], [0.134, 10.214, 9.622], [4.754, 9.318, 12.398], [6.036, 2.044, 9.735], [8.585, 5.252, 12.526], [0.686, 0.932, 13.392], [2.073, 2.758, 8.273], [8.018, 5.496, 20.671], [2.99, 9.29, 22.97], [7.934, 4.363, 18.964], [8.278, 7.901, 21.146], [1.238, 8.176, 23.256], [2.994, 5.317, 15.913], [9.91, 4.788, 19.359], [6.51, 8.394, 19.283], [3.093, 7.89, 18.953], [4.652, 5.43, 20.851], [10.315, 9.449, 15.034], [4.791, 2.728, 21.095], [3.15, 1.39, 20.687], [2.924, 6.583, 20.646], [2.548, 9.648, 14.533], [9.989, 0.263, 24.358], [8.238, 4.361, 24.785], [4.736, 4.36, 24.792], [1.371, 5.23, 20.782], [8.24, 1.555, 24.734], [1.241, 9.615, 24.782], [4.634, 7.981, 21.098], [8.181, 7.827, 15.418], [1.264, 7.792, 21.036], [9.988, 9.29, 22.969], [8.237, 9.612, 24.784], [4.738, 6.803, 24.735], [2.99, 5.51, 24.361], [9.986, 1.513, 22.774], [2.99, 0.26, 24.361], [1.235, 6.804, 24.727], [8.294, 2.718, 21.045], [1.234, 1.556, 24.731], [9.843, 1.286, 20.769], [9.996, 6.431, 20.65], [1.197, 2.366, 21.096], [6.489, 0.261, 24.361], [2.991, 4.041, 22.97], [8.237, 2.925, 23.259], [4.983, 0.296, 20.572], [6.484, 4.042, 22.971], [2.99, 1.514, 22.779], [4.739, 9.611, 24.788], [1.124, 3.721, 19.411], [6.483, 6.764, 22.779], [8.297, 5.919, 17.568], [6.486, 9.292, 22.969], [-0.071, 10.012, 20.213], [9.988, 6.763, 22.774], [8.237, 8.176, 23.258], [6.487, 5.51, 24.363], [1.085, 9.067, 18.744], [2.606, 10.245, 19.725], [8.474, 9.224, 19.587], [1.468, 3.548, 14.834], [4.596, 9.267, 19.388], [1.241, 4.362, 24.784], [2.99, 6.764, 22.777], [4.742, 1.554, 24.737], [1.089, 4.013, 17.399], [8.24, 6.802, 24.728], [4.689, 4.042, 19.311], [6.379, 6.703, 20.582], [9.99, 4.039, 22.969], [4.738, 8.174, 23.26], [1.24, 2.925, 23.257], [9.989, 5.51, 24.358], [4.742, 10.354, 17.701], [6.636, 1.526, 20.603], [1.93, 10.009, 17.007], [4.738, 2.923, 23.261], [6.487, 1.516, 22.777], [6.673, 5.407, 15.381], [0.058, 3.557, 15.987], [8.065, 0.417, 15.881], [7.641, 0.676, 18.744], [3.364, 3.374, 15.711], [1.216, 7.337, 17.268], [6.735, 9.503, 13.838], [-0.044, 1.622, 16.074], [8.956, 1.187, 17.477], [6.438, 2.958, 19.14], [4.386, 3.479, 17.16], [9.518, 5.016, 15.197], [8.096, 10.613, 21.058], [1.184, 0.227, 15.06], [2.982, 2.773, 19.28], [2.769, 1.539, 15.799], [3.078, 5.416, 18.745], [10.244, 2.046, 18.94], [6.177, 5.482, 18.886], [4.428, 3.362, 14.426], [2.88, 6.671, 17.193], [3.753, 9.993, 16.158], [8.149, 6.061, 15.837], [9.805, 10.0, 17.851], [4.844, 0.265, 14.765], [8.713, 3.142, 17.212], [8.449, 9.61, 14.624], [3.946, 8.085, 16.391], [9.894, 7.74, 19.15]]}, "run_times": ["melt and quench of 2 cells with the learned potential PET-MAD, 64 runs (173 atoms): 2,261 to 5,002 s each on 4 vCPUs (AMD EPYC, Intel Xeon).", "r²SCAN relaxation, 128 runs (173 atoms): 143 to 1,154 s each on 16 vCPUs (AMD EPYC, Intel Xeon).", "HSE06 single point, 4 runs (173 atoms): 465 to 1,065 s each on 16 vCPUs (AMD EPYC, Intel Xeon)."]}